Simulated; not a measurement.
{"formula": "BaMg9Ga2", "space_group": "I4_1/amd", "property": "relaxed structure and formation energy", "method": {"name": "r²SCAN", "program": "dft", "known_error": "On alloys and other crystals with few anions or none in our tests, it missed measured formation enthalpies by 0.05 eV per atom and volumes by 1.5% on average. Its competing phases and elements may have used any of our builds. Put on one zero, their energies agreed within 0.13 meV per atom in nine of ten, but about one magnetic run in fifty ended in another state."}, "notes": ["A learned potential took the relaxation's first steps, and DFT finished it. No distortion of lower symmetry was looked for, except any that an order of spins or orbitals brings, so the crystal may be unstable against one.", "The hull is built from a list of measured and predicted phases of these elements, in the same method. Most of those were relaxed by a learned potential and then loosely by DFT, which in a few left the potential's cell as it was.", "The states at the Fermi level are averaged over about 0.1 eV.", "A label such as Mg1 counts that element's sites, in the structure's order.", "The formation energy is relative to bcc Ba, hcp Mg and α-Ga.", "Our list of phases has no other structure of this formula, so none was compared."], "values": {"formation_energy_eV_per_atom": -0.151, "energy_above_hull_meV_per_atom": 23, "cohesive_energy_eV_per_atom": 2.08, "band_gap_eV": 0.0, "states_at_fermi_level_per_eV_per_atom": 0.4, "unenhanced_sommerfeld_coefficient_mJ_per_K2_per_mol_of_atoms": 0.94, "density_g_per_cm3": 2.88, "volume_Å3_per_atom": 23.79, "magnetic_order": "none", "dimensions_of_bonding": 3, "is_polar": false, "nearest_neighbours_Å": {"Mg–Ga": 2.89, "Ba–Mg": 3.75}, "neighbours": {"Ba": "18 Mg (8 at 3.75, 2 at 3.93 and 8 at 3.94 Å) and 4 Ga at 4.21 Å", "Mg1": "4 Ga at 3.17 Å, 8 Mg at 3.19 Å and 2 Ba at 3.93 Å", "Mg2": "2 Ga at 2.89 and 2.93 Å, 8 Mg at 2.99 to 3.21 Å and 2 Ba at 3.75 and 3.94 Å", "Ga": "10 Mg (4 at 2.89, 4 at 2.93 and 2 at 3.17 Å) and 2 Ba at 4.21 Å"}, "lowest_mixture_of_other_formulas": [{"formula": "BaMg5Ga2", "space_group": "Immm", "share_of_atoms": 0.667, "formation_energy_eV_per_atom": -0.261, "structure_is_from": "OQMD"}, {"formula": "Mg", "share_of_atoms": 0.333}], "energy_above_that_mixture_meV_per_atom": 23}, "structure": {"origin_choice": 2, "cell": {"a": 12.061, "c": 7.851}, "sites": [["Ba", "4a", 0, 0.75, 0.125], ["Mg", "4b", 0, 0.25, 0.375], ["Mg", "32i", 0.1238, 0.0499, 0.1882], ["Ga", "8d", 0, 0, 0.5]], "relaxed_in": "r²SCAN", "before_relaxation": {"source": "a calculated one from the Alexandria database", "space_group": "I4_1/amd", "origin_choice": 2, "cell": {"a": 12.148, "c": 7.864}, "sites": [["Ba", "4a", 0, 0.75, 0.125], ["Mg", "4b", 0, 0.25, 0.375], ["Mg", "32i", 0.1234, 0.0504, 0.1867], ["Ga", "8d", 0, 0, 0.5]]}}, "notes_on_the_results": {"notes": ["The relaxed crystal is itself among the listed phases, one from Alexandria.", "No moments survive from a start with parallel spins."]}, "run_times": {"relaxation_and_ground_state": ["The learned potential PET-MAD, first guess at the structure, which DFT may not use (24 atoms): 17 s on 4 vCPUs (Intel Xeon).", "r²SCAN single point, 2 runs (24 atoms): 26 s (81 k-points, light settings) and 39 s (3×3×3 k-mesh, spin-polarised) on 4 vCPUs (Intel Xeon).", "r²SCAN single point, 2 runs (24 atoms): 8 s (160 k-points) and 9 s (81 k-points, spin-polarised, light settings) on 16 vCPUs (AMD EPYC).", "r²SCAN relaxation (24 atoms, 81 k-points, 4 steps): 15 s on 16 vCPUs (Intel Xeon).", "r²SCAN single point with band energies (24 atoms, 96 k-points, bands at 50 k-points): 61 s on 16 vCPUs (Intel Xeon).", "Together these used 30 vCPU-minutes."]}}